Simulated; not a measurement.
{"formula": "VPd3Pt4", "space_group": "C2/m", "property": "magnetic moments under pressure", "method": {"name": "r²SCAN, from cells of slightly less and more volume with the shape and atoms relaxed, at 0 K", "program": "dft", "known_error": "In our tests of r²SCAN on three strongly magnetic metals, the net moment's fall with pressure was within 12% of the measured one in two of them, but three times too small in YFe₂, and in 29 crystals whose d ln m/d ln V was 1 or more, another meta-GGA found no magnetic order in half, and typically differed by a factor of two in the rest."}, "notes": ["The values leave out spin–orbit coupling."], "caution": "Some of these results are doubtful; see the notes after them.", "structure": {"cell": {"a": 8.742, "b": 3.862, "c": 7.81, "beta": 116.5}, "sites": [["V", "2a", 0, 0, 0], ["Pd", "2c", 0, 0, 0.5], ["Pd", "4i", 0.4991, 0, 0.7581], ["Pt", "4i", 0.2482, 0, 0.3697], ["Pt", "4i", 0.2539, 0, 0.8795]], "relaxed_in": "r²SCAN", "starting_structure": "a guess, made by putting other elements into another crystal's structure, and relaxing or resizing it with learned potentials"}, "values": {"log_moment_slope_with_log_volume": null, "hydrostatic_bulk_modulus_GPa": 228}, "ground_state": {"method": "r²SCAN", "program": "dft", "energy_above_hull_meV_per_atom": 1, "magnetic_order": "antiferromagnetic", "kind_of_order_is_decided_in_this_method": false}, "notes_on_the_results": {"notes": ["With 2% less and more volume (steps of 0.02 in ln V), and the shape and atoms relaxed, in the same magnetic order, the pressure changes by +4.81 and −4.29 GPa, which is a bulk modulus of 228 GPa. Each 1% of volume changes a by 0.36%, b by 0.32% and c by 0.31%, and the angles too.", "The integral of the spin density's size, which is 0.12 μB per atom, changes by −67.80% when squeezed and by +38.42% when stretched. Those make no single slope, as where the spin state changes. The squeezed side alone gives a d ln m/d ln V of 33.90 and the stretched side 19.21, and neither counts as a result.", "The remaining notes are on the crystal's structure and ground state.", "The magnetic order is undecided, since the lowest states are too close to rank with confidence. DFT often gives a metal weak moments that the real one lacks, so this one's may not be real."]}, "run_times": {"this_property": ["r²SCAN relaxation in a fixed cell, 13 runs (16 atoms, 384 k-points, spin-polarised): from 2.6 min to 4.2 min (both of those: 3 steps) on 16 vCPUs (AMD EPYC), summing to 43 min."]}}